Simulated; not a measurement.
{"formula": "LaInO3", "space_group": "P6_3/mmc", "property": "Seebeck coefficient against doping and temperature", "of": {"carriers": "holes"}, "method": {"name": "Boltzmann equation at a constant relaxation time, on r²SCAN's bands with spin–orbit coupling", "program": "The DFT code and BoltzTraP2 26.3.1", "known_error": "In our only tests with gaps over 1 eV in r²SCAN, on three oxides and TiCoSb, whose gaps reach 2.2 eV, it fell short of all 14 measured coefficients, typically by a third. Our checks add no k-points between the lines that a note describes, so a value can occasionally be off by several times what they show, above all where many bands cross near an edge, as in a supercell."}, "notes": ["Each mass is that of one parabolic band with as many holes and the same conductivity or Seebeck coefficient.", "The values without an axis are for grains of all orientations side by side.", "While one sign of carrier conducts, the coefficient depends on how the relaxation time changes with energy, and not on its length. The second set of values has scattering in proportion to the density of states, which in doped crystals missed measurements by more, nearly always falling short, and sometimes had the wrong sign.", "Doping only moves the Fermi level in the static crystal's bands, which is crude at 10²¹ per cm³. Phonon drag and polarons are left out, and whether the crystal can be so doped or so heated isn't calculated.", "The remaining notes are on the crystal's structure and ground state.", "The gap in r²SCAN is typically 20 to 30% too narrow, by our tests."], "caution": "Some of these results are doubtful; see the notes after them.", "values": {"net_doping_per_cm3": [1e+18, 1e+19, 1e+20, 1e+21], "seebeck_coefficient_microvolt_per_K": {"300 K": [820, 622, 424, 227], "600 K": [880, 681, 483, 285], "900 K": [910, 712, 514, 315]}, "seebeck_coefficient_with_scattering_by_density_of_states_microvolt_per_K": {"300 K": [793, 595, 398, 208], "600 K": [872, 674, 476, 279], "900 K": [905, 707, 508, 310]}, "seebeck_coefficient_by_axis_microvolt_per_K": {"a": {"300 K": [808, 610, 412, 214], "600 K": [866, 668, 470, 272], "900 K": [904, 705, 507, 309]}, "c": {"300 K": [842, 644, 446, 252], "600 K": [898, 700, 502, 303], "900 K": [919, 721, 522, 323]}}, "conductivity_over_relaxation_time_1e18_per_ohm_m_s": {"300 K": [0.0078, 0.078, 0.77, 7.4], "600 K": [0.006, 0.06, 0.6, 5.8], "900 K": [0.0051, 0.051, 0.5, 5.0]}, "conductivity_over_relaxation_time_by_axis_1e18_per_ohm_m_s": {"a": {"300 K": [0.0076, 0.076, 0.75, 7.1], "600 K": [0.0052, 0.052, 0.52, 5.0], "900 K": [0.0042, 0.042, 0.42, 4.1]}, "c": {"300 K": [0.0081, 0.081, 0.81, 7.9], "600 K": [0.0075, 0.075, 0.75, 7.5], "900 K": [0.0068, 0.068, 0.68, 6.7]}}, "fermi_level_below_the_valence_band_top_eV": {"300 K": [-0.19, -0.13, -0.07, -0.01], "600 K": [-0.43, -0.31, -0.19, -0.07], "900 K": [-0.69, -0.51, -0.33, -0.14]}, "conductivity_mass_in_electron_masses": {"300 K": [3.6, 3.6, 3.7, 3.8], "600 K": [4.7, 4.7, 4.7, 4.8], "900 K": [5.6, 5.6, 5.6, 5.7]}, "seebeck_mass_in_electron_masses": {"300 K": [13, 13, 13, 12], "600 K": [10, 9.9, 9.9, 9.7], "900 K": [8.4, 8.4, 8.4, 8.3]}, "highest_power_factor_over_relaxation_time_1e10_W_per_m_K2_s": {"300 K": 38, "600 K": 47, "900 K": 49}, "doping_at_that_power_factor_per_cm3": {"300 K": 1e+21, "600 K": 1e+21, "900 K": 1e+21}, "seebeck_coefficient_at_that_power_factor_microvolt_per_K": {"300 K": 227, "600 K": 285, "900 K": 315}, "gap_of_these_bands_eV": 2.71}, "structure": {"cell": {"a": 3.837, "c": 12.318}, "sites": [["La", "2a", 0, 0, 0], ["In", "2c", "1/3", "2/3", 0.25], ["O", "2b", 0, 0, 0.25], ["O", "4f", "1/3", "2/3", 0.0818]], "relaxed_in": "r²SCAN", "starting_structure": "a calculated one from the Alexandria database"}, "ground_state": {"method": "r²SCAN", "program": "dft", "energy_above_hull_meV_per_atom": 30, "magnetic_order": "none"}, "notes_on_the_results": {"notes": ["The bands have a gap of 2.71 eV, against a gap of 2.72 eV without spin–orbit coupling. r²SCAN puts empty f bands too low and filled ones too high, so these results would be unreliable if the narrow f bands of La lay near a band edge, which this calculation doesn't tell.", "The sums count the calculated bands' states within 1.2 eV of the band edges, with BoltzTraP2's limit on the Fermi function's argument (fd._FD_XMAX) set to 60. For the second set, our script finds the mean squared velocity at each energy in bins of 0.005 meV, on up to eight randomly shifted k-meshes.", "BoltzTraP2 interpolated the bands from 364 k-points that symmetry leaves distinct, and misses further points near the edges by about 2 meV. The crystal's lattice planes lie up to 12.3 Å apart, so each k-point near a band edge was put on a line of 12 across the zone, at right angles to those planes. As a check, the sums were repeated with lines of half as many, and with a Fourier series that is smoother from one line to the next, each time with other random shifts. That changes the given tables of Seebeck coefficients and conductivities by 4% or less, with a coefficient's size taken as at least 86 μV/K and at most 500.", "The highest power factor is sought among the dopings of 10¹⁷ to 10²¹ per cm³ that give the coefficient the carriers' own sign, and leave the Fermi level within 0.5 eV of the gap. At 300, 600 and 900 K it is still rising at one of those limits.", "The remaining notes are on the crystal's structure and ground state.", "The crystal lies 30 meV per atom above another structure of this formula, a measured one (COD 2013696) in space group Pnma."]}, "run_times": {"this_property": ["r²SCAN+SOC single point with band energies, 3 runs (10 atoms, 72 k-points): from 8 s (bands at 28 k-points) to 19 s (bands at 110 k-points) on 16 vCPUs (AMD EPYC), summing to 36 s.", "r²SCAN+SOC single point with band energies (10 atoms, 72 k-points, bands at 235 k-points): 5.2 min on 4 vCPUs (Intel Xeon).", "BoltzTraP2, band interpolation and Boltzmann transport, 3 runs (10 atoms, 12 bands): from 52 s (364 irreducible k-points) to 54 s (265 irreducible k-points) on 4 vCPUs (AMD EPYC), summing to 2.6 min.", "Together these used 41 vCPU-minutes."]}}